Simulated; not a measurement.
{"formula": "SnGeSi2", "space_group": "I-42d", "property": "phonon spectrum", "method": {"name": "harmonic phonons by finite displacements in r²SCAN", "program": "The DFT code for the forces and phonopy 4.13 for the interpolation, with our own scripts for the force constants and sums", "known_error": "In our tests of r²SCAN on insulators without moments, the highest optical frequency at Γ, without any longitudinal shift, was typically 1.3% from the measured one (91 crystals) and the entropy at 298 K 1.2% (62), with nine in ten within about 6 and 4%, but one soft polar mode was 30% too low."}, "notes": ["The force constants are from frozen waves at 4 distinct wavevectors, on a superlattice that is at least 11 Å across.", "The LO–TO splitting is from Born charges and ε∞ found by perturbation theory with r²SCAN.", "The sums over the modes are given whether or not the crystal survives to each temperature, and leave out anharmonicity and thermal expansion.", "An instability between the calculated wavevectors could be missed, as could a weak one to a uniform strain.", "The Debye temperature is that of a Debye spectrum with the same mean frequency, and can lie far from the usual one, which rests on the sound waves.", "The dispersion's lines are in the reciprocal axes of the conventional cell, and run from Γ up to the wave that doubles the primitive cell. A point with * is interpolated, which is least sure for the lowest branches, and can make a real mode imaginary. At ζ = 0 the longitudinal modes have their shift for that direction.", "Wavevectors q are in the reciprocal axes of the conventional cell.", "The values leave out spin–orbit coupling."], "structure": {"cell": {"a": 5.788, "c": 11.509}, "sites": [["Sn", "4a", 0, 0, 0], ["Ge", "4b", 0, 0, 0.5], ["Si", "8d", 0.2765, 0.25, 0.125]], "relaxed_in": "r²SCAN", "starting_structure": "a calculated one from the Alexandria database"}, "values": {"has_imaginary_modes": false, "highest_frequency_cm-1": 394, "optical_frequencies_at_gamma_cm-1": [86, 86, 111, 115, 130, 130, 183, 183, 216, 324, 324, 335, 335, 358, 360, 360, 374, 376, 386, 386, 394], "frequencies_at_zone_boundary_cm-1": {"q = (1/2, 1/2, 0)": [67, 67, 68, 68, 84, 84, 118, 118, 165, 165, 205, 205, 333, 333, 348, 348, 362, 362, 368, 368, 374, 374, 388, 388], "q = (0, 0, 1)": [73, 73, 77, 77, 85, 85, 97, 97, 150, 150, 212, 212, 335, 335, 345, 345, 360, 360, 373, 373, 373, 373, 388, 388], "q = (1/2, 0, 1/2)": [76, 84, 90, 94, 97, 107, 125, 126, 141, 159, 180, 187, 318, 332, 338, 343, 350, 354, 363, 365, 372, 380, 384, 385]}, "dispersion_cm-1": {"(ζ, 0, 0)": {"ζ = 0": [0, 0, 0, 86, 86, 111, 115, 130, 130, 183, 183, 216, 324, 324, 335, 335, 358, 360, 360, 374, 376, 386, 387, 394], "ζ = 1/4*": [46, 50, 70, 93, 96, 104, 106, 131, 132, 179, 180, 205, 323, 324, 337, 341, 349, 356, 358, 375, 376, 382, 384, 391], "ζ = 1/2*": [74, 81, 87, 90, 110, 111, 118, 123, 142, 168, 173, 187, 317, 331, 340, 346, 349, 349, 360, 371, 372, 381, 382, 385], "ζ = 3/4*": [78, 83, 84, 87, 91, 99, 104, 105, 153, 153, 194, 201, 326, 336, 341, 346, 356, 363, 364, 369, 372, 378, 384, 385], "ζ = 1": [73, 73, 77, 77, 85, 85, 97, 97, 150, 150, 212, 212, 335, 335, 345, 345, 360, 360, 373, 373, 373, 373, 388, 388]}, "(ζ, ζ, 0)": {"ζ = 0": [0, 0, 0, 86, 86, 111, 115, 130, 130, 183, 183, 216, 324, 324, 335, 335, 358, 360, 360, 374, 376, 386, 387, 394], "ζ = 1/8*": [26, 34, 55, 85, 96, 105, 108, 131, 131, 181, 183, 211, 325, 325, 336, 338, 353, 356, 361, 374, 377, 384, 385, 392], "ζ = 1/4*": [51, 67, 82, 88, 94, 101, 106, 123, 131, 180, 189, 202, 324, 330, 339, 343, 348, 353, 360, 375, 376, 381, 385, 390], "ζ = 3/8*": [69, 71, 75, 82, 84, 89, 102, 130, 144, 176, 200, 203, 324, 340, 343, 349, 354, 356, 362, 372, 374, 380, 387, 387], "ζ = 1/2": [67, 67, 68, 68, 84, 84, 118, 118, 165, 165, 205, 205, 333, 333, 348, 348, 362, 362, 368, 368, 374, 374, 388, 388]}, "(0, 0, ζ)": {"ζ = 0": [0, 0, 0, 86, 86, 111, 115, 130, 130, 183, 183, 216, 324, 324, 335, 335, 359, 360, 360, 374, 376, 386, 386, 394], "ζ = 1/4*": [22, 22, 38, 86, 86, 107, 112, 123, 123, 189, 189, 211, 327, 328, 335, 335, 360, 360, 360, 374, 377, 385, 385, 394], "ζ = 1/2*": [43, 43, 73, 86, 86, 97, 108, 111, 111, 197, 200, 200, 335, 335, 335, 337, 360, 360, 362, 376, 380, 380, 380, 393], "ζ = 3/4*": [62, 62, 82, 82, 87, 88, 101, 101, 121, 176, 208, 208, 335, 335, 341, 344, 360, 360, 367, 375, 375, 377, 383, 391], "ζ = 1": [73, 73, 77, 77, 85, 85, 97, 97, 150, 150, 212, 212, 335, 335, 345, 345, 360, 360, 373, 373, 373, 373, 388, 388]}}, "density_of_states": {"bin_width_cm-1": 20, "percent_of_modes": [0, 0, 2, 8, 12, 9, 5, 2, 4, 8, 1, 0, 0, 0, 0, 1, 9, 15, 16, 10]}, "mean_frequency_cm-1": 239, "mean_frequency_by_element_cm-1": {"Sn": 132, "Ge": 183, "Si": 321}, "debye_temperature_of_the_mean_frequency_K": 459, "widest_gap_cm-1": 101, "branch_groups": [{"branches": 12, "range_cm-1": [0, 216], "kinetic_energy_percent": {"Sn": 45, "Ge": 40, "Si": 15}}, {"branches": 12, "range_cm-1": [317, 394], "kinetic_energy_percent": {"Si": 85}}], "zero_point_energy_meV_per_atom": 44.5, "vibrational_free_energy_meV_per_atom": {"50 K": 44, "100 K": 41, "200 K": 26, "298 K": 2, "600 K": -112, "1000 K": -322}, "vibrational_entropy_J_per_K_mol_atoms": {"50 K": 2.9, "100 K": 8.7, "200 K": 19.4, "298 K": 27.6, "600 K": 43.9, "1000 K": 56.3}, "isochoric_heat_capacity_J_per_K_mol_atoms": {"50 K": 5.7, "100 K": 11.7, "200 K": 19.0, "298 K": 21.9, "600 K": 24.1, "1000 K": 24.6}, "isochoric_specific_heat_at_298_K_J_per_g_K": 0.353, "mean_on_site_force_constant_N_per_m": {"Sn": 172, "Ge": 188, "Si": 184}, "rms_displacement_along_one_axis_at_298_K_Å": {"Sn": 0.087, "Ge": 0.084, "Si": 0.087}, "rms_displacement_along_one_axis_at_0_K_Å": {"Sn": 0.038, "Ge": 0.041, "Si": 0.049}, "rms_displacement_by_axis_at_298_K_Å": {"Sn": {"c": 0.088, "perpendicular to c": 0.087}, "Ge": {"c": 0.083, "perpendicular to c": 0.085}, "Si": {"c": 0.086, "perpendicular to c": 0.087}}}, "ground_state": {"method": "r²SCAN", "program": "dft", "energy_above_hull_meV_per_atom": 99, "magnetic_order": "none"}, "notes_on_the_results": {"notes": ["The optical frequencies at Γ are without the shift of the longitudinal modes, which takes none above the highest.", "The zone's boundary is listed only where a wave doubles the cell. The softest mode there has 65% of its kinetic energy on Sn, 18% on Si and 17% on Ge. Sn moves furthest.", "The remaining notes are on the crystal's structure and ground state.", "At its size, the gap in r²SCAN is typically 20 to 40% too narrow, by our tests, and can be under half the real one."]}, "run_times": {"this_property": ["r²SCAN single point (8 atoms, 256 k-points): 19 s on 4 vCPUs (AMD EPYC).", "r²SCAN single point, 31 runs: from 9 s (8 atoms, 256 k-points) to 22 s (16 atoms, 128 k-points) on 16 vCPUs (AMD EPYC), summing to 8.7 min.", "r²SCAN DFPT permittivity and Born charges with their ground state (8 atoms, 147 k-points, 10×10×10 k-mesh for the density and further k-points of its own for the field's response): 80 s on 16 vCPUs (AMD EPYC).", "phonopy, phonon spectrum and thermal properties from given force constants (8 atoms): 2 s on 4 vCPUs (Intel Xeon).", "phonopy, phonon density of states from given force constants (8 atoms): 2 s on 4 vCPUs (Intel Xeon).", "phonopy, phonon dispersion from given force constants (8 atoms): 1 s on 4 vCPUs (Intel Xeon).", "Together these used 2.7 vCPU-hours."]}}